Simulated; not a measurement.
{"formula": "La2YCuTe5", "space_group": "Cmc2_1", "property": "orbital make-up of the electronic states", "method": {"name": "r²SCAN+rVV10, with Löwdin's projections of the states", "program": "our DFT code", "known_error": "In our tests on 61 crystals, our DFT code and VASP agreed within 0.05 eV on a centre and 1 point on a share nine times in ten, but another choice of orbitals often changes a share by 10 to 60% of itself, and typically moves a centre by 0.1 eV, or by 0.3 for an early metal's d and 0.7 for a metal's p."}, "notes": ["Our DFT code projects the states on free atoms' orbitals, made orthogonal by Löwdin's method, and our own script averages over energy, so counts and shares are approximate.", "A shell's centre is the mean energy of the middle 80% of its filled states, over all its element's atoms, and its marks are the means around their 10% and 90% points. Its count includes its share of the bonds, so a formally empty shell has one too.", "Energies are from the valence-band top, and states are counted down to −12 eV, or −17 for La 5d, Y 4d, Te 5s and Te 5p. A shell may have gaps between its marks, so its centre is a mean and needn't be a level. Weight in a distant band can pull a mark far out, and the centre too.", "The shares of the highest filled and the lowest empty state are means over any states that are degenerate with them. Those within 0.3 eV can differ, since a flatter band nearby can outweigh that state.", "The rest of the states lies in shells that aren't named, such as most elements' outer s, or in no orbital, as between the atoms. Most metals' empty p shells aren't projected on, so their neighbours' counts and shares take in part of that weight.", "The d shells of La and Y are wide enough to take in part of the neighbours' states, so their weight in the filled states can be too high.", "The f shell of La is empty in the free atom, so its count is mixed in from other states, and its weight in the filled states depends much on the projection.", "r²SCAN puts the empty f levels of La too low, so their share of the lowest empty states can be too high.", "These states are calculated without spin–orbit coupling, which would split Te 5p.", "The remaining notes are on the crystal's structure and ground state.", "r²SCAN+rVV10 puts Cu's and Ag's filled d levels too high, so such a compound's gap is typically 0.6 to 1.1 eV too narrow, and can close."], "caution": "The crystal's structure or ground state is in some doubt; see the notes after the results.", "values": {"filled_shells": {"La 5d": {"electrons_per_atom": 1.9, "centre_eV": null, "lower_mark_eV": null, "upper_mark_eV": -1.3}, "La 4f": {"electrons_per_atom": 0.2, "centre_eV": -1.9, "lower_mark_eV": -4.5, "upper_mark_eV": -0.6}, "Y 4d": {"electrons_per_atom": 2.0, "centre_eV": null, "lower_mark_eV": null, "upper_mark_eV": -0.9}, "Cu 3d": {"electrons_per_atom": 9.8, "centre_eV": -2.31, "lower_mark_eV": -3.4, "upper_mark_eV": -1.1}, "Te 5s": {"electrons_per_atom": 1.7, "centre_eV": -11.13, "lower_mark_eV": -11.7, "upper_mark_eV": -9.9}, "Te 5p": {"electrons_per_atom": 4.5, "centre_eV": -2.77, "lower_mark_eV": -4.4, "upper_mark_eV": -1.0}}, "shares_within_0.3_eV_of_the_valence_band_top_percent": {"Te 5p": 57, "Cu 3d": 19, "La 5d": 10, "Y 4d": 8, "La 4f": 3, "the rest": 4}, "shares_within_0.3_eV_of_the_conduction_band_bottom_percent": {"Y 4d": 29, "La 5d": 26, "Te 5p": 22, "La 4f": 12, "Cu 3d": 5, "Te 5s": 1, "the rest": 6}, "shares_of_the_highest_filled_state_percent": {"Te 5p": 66, "Cu 3d": 21, "Y 4d": 6, "La 4f": 2, "La 5d": 2, "the rest": 2}, "shares_of_the_lowest_empty_state_percent": {"Y 4d": 42, "La 5d": 27, "Te 5p": 11, "La 4f": 10, "Cu 3d": 2, "Te 5s": 1, "the rest": 6}}, "structure": {"cell": {"a": 4.364, "b": 19.032, "c": 13.041}, "sites": [["La", "4a", 0, 0.1103, 0], ["La", "4a", 0, 0.1226, 0.3766], ["Y", "4a", 0, 0.1909, 0.6762], ["Cu", "4a", 0, 0.4302, 0.2337], ["Te", "4a", 0, 0.0402, 0.6321], ["Te", "4a", 0, 0.289, 0.015], ["Te", "4a", 0, 0.3107, 0.3398], ["Te", "4a", 0, 0.3543, 0.6855], ["Te", "4a", 0, 0.4999, 0.4051]], "relaxed_in": "r²SCAN+rVV10", "starting_structure": "a calculated one from the Alexandria database"}, "ground_state": {"method": "r²SCAN+rVV10", "program": "our DFT code", "energy_above_hull_meV_per_atom": 11, "magnetic_order": "none"}, "notes_on_the_results": {"notes": ["Part of La 5d lies far down, among the s bands, which pull its lower mark down to −9.3 eV, and can pull its centre too, which comes out at −3.25 eV, so neither is given as a value.", "Part of Y 4d lies far down, among the s bands, which pull its lower mark down to −9.2 eV, and can pull its centre too, which comes out at −3.15 eV, so neither is given as a value.", "The remaining notes are on the crystal's structure and ground state.", "The ground state's band edges weren't searched for again with spin–orbit coupling, so its gap with that may be too wide."]}, "run_times": {"this_property": ["Our DFT code, r²SCAN+rVV10 single point with density of states (18 atoms, 147 k-points, 845-point k-mesh for the density of states): 3.5 min on 16 vCPUs (AMD EPYC)."]}}